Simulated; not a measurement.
{"formula": "Hf4Co2IrCu", "space_group": "R-3m", "property": "Bader charges", "method": {"name": "r²SCAN, with Bader's analysis of the density", "program": "our DFT code", "known_error": "In our tests on over 100 crystals, our DFT code's and VASP's mean charges of an element differed by 0.01 e in the median, and by about 0.3 e at most, in perchlorates, where our DFT code's match a calculation with all the electrons."}, "notes": ["Sites are numbered by element in the order of the structure's list, and are given only where an element's atoms differ by 0.05 e or more.", "A Bader charge is not an oxidation state: in a salt it's usually smaller, and in an alloy it also counts how the atoms share the space.", "Our own script averages the atoms' charges, and gives any maximum of the density on a bond between two like atoms of a non-metal or metalloid to those atoms.", "Electrons between the atoms, as in an electride, count as an atom's unless the density has a maximum there.", "The values leave out spin–orbit coupling.", "The remaining notes are on the crystal's structure and ground state.", "r²SCAN puts the magnetic metals Cr, Fe and Co too low in energy beside many of their compounds, so one that has been made can seem unstable, most of all where that element is among its competing phases.", "r²SCAN can give a metal moments that are too large, or that the real one lacks, and can choose the wrong order."], "structure": {"cell": {"a": 4.533, "c": 22.29}, "sites": [["Hf", "6c", 0, 0, 0.1263], ["Hf", "6c", 0, 0, 0.3762], ["Co", "6c", 0, 0, 0.2495], ["Ir", "3a", 0, 0, 0], ["Cu", "3b", 0, 0, 0.5]], "relaxed_in": "r²SCAN", "starting_structure": "a calculated one from the Alexandria database"}, "values": {"mean_charges_e": {"Hf": 1.48, "Co": -1.13, "Ir": -2.43, "Cu": -1.21}, "charges_of_unlike_sites_e": {"Hf1": 1.41, "Hf2": 1.55}, "mean_basin_volumes_Å3": {"Hf": 13.9, "Co": 17.3, "Ir": 25.1, "Cu": 17.2}}, "ground_state": {"method": "r²SCAN", "program": "our DFT code", "energy_above_hull_meV_per_atom": 23, "magnetic_order": "ferromagnetic"}, "run_times": {"this_property": ["Our DFT code, r²SCAN single point with Bader charges (8 atoms, 864 k-points, spin-polarised): 38 s on 16 vCPUs (AMD EPYC)."]}}